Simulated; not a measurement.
{"subject": "GaSb with Si on 3.12% of the Ga sites (5.5×10²⁰ cm⁻³)", "series": ["Dopants on 3.12% of the Ga sites of GaSb (5.5×10²⁰ cm⁻³)", "Si on Ga in GaSb"], "host": {"name": "GaSb", "space_group": "F-43m", "conventional_vectors_ang": {"a": [0.0, 0.0, -6.105], "b": [0.0, 6.105, 0.0], "c": [6.105, 0.0, 0.0]}, "about": "Its lattice was relaxed beforehand in our DFT code, with r²SCAN+rVV10.", "conduction_edge_at": "Γ", "valence_edge_at": "Γ"}, "cell": {"about": "One neutral dopant in a periodic cell with the undoped lattice, so the dopants form an ordered array, all of them substitutional, with no pairs, clusters or compensating defects. It doesn't show whether so much can be dissolved, or how much of it would be active in a real sample. In particular, one neutral dopant can't form a negative DX centre by taking another's electron.", "formula": "Ga31Sb32Si", "nearest_dopants_apart_ang": 12.2, "vectors_ang": [[12.209, 0.0, 0.0], [0.0, 12.209, 0.0], [0.0, 0.0, 12.209]]}, "structure": {"method": "r²SCAN in VASP 6.6.1 (our patched build), on a k-mesh of 3×3×3, through Γ, with our own optimiser. PBEsol first relaxed 6 starts with no symmetry in a cell of 64 atoms: the dopant on its site, with its neighbours moved out or in, with a bond broken in either of two ways, and shaken. r²SCAN then relaxed the lowest few there, each with the symmetry that it nearly had, and the best once more with no symmetry and a bond stretched. A form with less symmetry is taken only if it's lower by about 0.03 eV. In r²SCAN, a dopant whose valence differs from the replaced atom's began with a moment, and unless one is given lost it, or was lower without it. A hybrid's own relaxation, which wasn't run, might trap a carrier that this leaves free.", "site": "Ga site, beside 4 Sb", "point_group": "-43m", "keeps_the_site's_symmetry": true, "dopant's_move_ang": 0.0, "bonds_ang": ["Sb 2.621", "Sb 2.621", "Sb 2.621", "Sb 2.621"], "the_replaced_atom's_bonds_ang": ["Sb 2.643", "Sb 2.643", "Sb 2.643", "Sb 2.643"], "atoms_near_the_dopant_ang": ["Si 0.000 0.000 0.000", "Sb 1.514 -1.514 -1.514", "Sb 1.514 1.514 1.514", "Sb -1.514 -1.514 1.514", "Sb -1.514 1.514 -1.514"]}, "lattice_strain": {"method": "r²SCAN in VASP 6.6.1 (our patched build): the doped cell's stress, less the undoped cell's and corrected for the plane waves' cutoff and the forces left on its atoms, over the host's stiffness. This is the strain that would free the cell, to first order, averaged over the dopant's orientations. It includes the free carriers' own effect. The bands below are at the undoped lattice, and the gap's further change is the undoped host's under this strain, in r²SCAN.", "known_error": "Against measured lattices, for 17 dopants in Si, Ge, diamond, GaAs, GaSb and two oxides, the median error in the strain over the dopants' density was 0.25 Å³, or 9%, with every sign right, which passed our check. In those oxides, Nb's in SrTiO₃ was 1% too large, and Sn's in In₂O₃ 37% too small. It has no layered host. ", "mean_linear_strain_percent": 0.101, "linear_strain_over_the_dopants'_density_ang3": 1.85, "gap's_further_change_eV": -0.023}, "bands": {"method": "Each method is a self-consistent run in VASP 6.6.1 (our patched build) on the structure above, with a Gaussian smearing of 0.08 eV and no spin–orbit coupling. Our own script unfolds its orbitals by projecting them on the host's Bloch states. A doped cell's band edge is where most of the weight of the host's edge state has gone, so the dopant's own states may lie in the gap beyond it. Where the dopant splits degenerate states, an edge or valley is the mean of those that fold onto one k-point of the cell. Changes are from the same cell with no dopant, and an edge's own shift is against the mean potential at the cores of the host's atoms beyond the dopant's neighbours. A share on an atom is that of the weight within all the atoms' spheres. Carriers count as free where over half of their orbital (or 35%, if that gives a whole number of them) lies on the host's few states nearest the edge, or nearly all on its nearest dozen, and the edge itself holds some. Two filled orbitals that share one such state evenly count as one. The plane waves reach 430 eV, with the PAW files Ga_d_GW, Sb_GW and Si_GW. The undoped host's Fermi surface for that many carriers comes from fine k-meshes of its primitive cell, in the same method, at 0 K, and gives the rigid bands' values. The unfolded band's shift and slope at 4 pairs of k-points then give the values with the dopant, and those with the same carriers in a uniform background in its place. Those points lie away from the array's Bragg planes, on HSE06's surface for the nearest of 0.5, 1, 2 or 3 carriers in the cell. An ordered array also slows an orbital just by mixing in the host's states that it folds nearby, as a random alloy wouldn't. So the slope is divided by that which the same mixture of up to 14 of the nearest would have in the rigid bands. The Fermi level and the edges keep the array's repulsion between those states, except among nearly level ones, whose mean is taken. The optical mass is ne²/ε₀ωp², with ωp unscreened, so a measured plasma edge lies lower by about √ε∞. It has no enhancement by phonons. None of these functionals has the carriers' dynamical screening, which narrows a real doped crystal's gap, and only the hybrid has part of their exchange. The absorption edge is the lowest vertical transition that the carriers don't block, whether or not it's allowed, with no excitons or band tails. The band that holds no carriers is taken to shift as its edge does. The array folds host states near the conduction edge onto each other, and the dopant's self-consistent potential mixes them. The scattering potential is the root-mean-square matrix element between those that first become nearly level, about 0.14 eV from the edge and 0.89 Å⁻¹ apart, times the cell's volume. Where a second band is nearly level at the same wavevector, the mean includes the element with it too, which may be zero by symmetry. In the Born approximation the rate of scattering between them goes as its square. It isn't a mobility, and says nothing of scattering between other states. It's left out where the dopant mixes them strongly with further levels.", "known_error": "The masses missed our check against measured plasma energies: for 10 pairs of host and dopant, HSE06's median error was 32%, and the meta-GGAs' 19 to 34%. In HSE06, Mo in In₂O₃ got no mass, and counts as a miss. P in Ge was within 1%, Sn in In₂O₃ about 10% too light, C in GaAs 45% too heavy, and Nb in SrTiO₃ 65% too light. Two labs' masses for Al in ZnO themselves differ by a factor of 1.8. The rise of the absorption edge, or of the Fermi level over the valence edge, missed our check: for 10 donors in oxides and GaN, HSE06's was always above the measured one, by a median of 0.24 eV, or 82%, and the meta-GGAs' by 0.23 to 0.29 eV. It had the right order in 39 of the 41 pairs of one lab's samples that differ by over 0.05 eV. The gap's narrowing by carriers missed our check: for Si in β-Ga₂O₃ and Zn in GaAs, HSE06 gave only about 12% of that inferred from measurements, and the meta-GGAs about 5%. In our tests on F in ZnO and Al in Si, a cutoff of 620 eV with finer grids moved the meta-GGAs' change of gap, Fermi level and mass by at most 1%. For Al in 54 atoms of Si, a finer k-mesh moved HSE06's by 3%, 1% and under 1%. The array's shape matters. For 147 dopants in two shapes of cell, scaled to one concentration, r²SCAN's change of gap differed by a median of 0.012 eV (28% of it), and for one in ten by over 0.04 eV, or more than its own size. Between two shapes of cell, for 120 donors and acceptors in r²SCAN, the dopant's effect on the Fermi level differed by a median of 0.006 eV (2% of its depth), and for one in ten by over 0.04 eV (9%). Its effect on the mass differed by under 4% of the mass for nine in ten. ", "r²SCAN, a meta-GGA": {"k_mesh": "5×5×5, through Γ", "spin": "It was run without spin.", "outcome": "Each dopant gives 1 free electron to the host's conduction band, or 5.5×10²⁰ cm⁻³.", "gap_change_eV": -0.03, "conduction_edge": {"shift_eV": -0.081, "weight_kept_percent": 98, "on_the_dopant_percent": 4.7, "split_between": [{"shift_eV": -0.147, "weight_percent": 69}, {"shift_eV": 0.081, "weight_percent": 28}]}, "valence_edge": {"shift_eV": -0.051, "weight_kept_percent": 99, "on_the_dopant_percent": 0.3}, "next_valleys": [{"band": "conduction", "at": "L", "from_the_edge_when_undoped_eV": 0.194, "change_eV": -0.001}, {"band": "conduction", "at": "0.81 of the way from Γ to X", "from_the_edge_when_undoped_eV": 0.557, "change_eV": 0.017}], "free_electrons": {"with_the_dopant": {"fermi_level_above_the_conduction_edge_eV": 0.51, "fermi_level_above_the_valence_edge_eV": 0.987, "absorption_edge's_rise_eV": 0.502, "optical_mass_in_electron_masses": 0.173, "unscreened_plasma_energy_eV": 2.09}, "undoped_in_a_uniform_background": {"gap_change_eV": 0.0, "fermi_level_above_the_conduction_edge_eV": 0.539, "absorption_edge's_rise_eV": 0.561, "optical_mass_in_electron_masses": 0.169, "unscreened_plasma_energy_eV": 2.12}, "undoped_with_rigid_bands": {"fermi_level_above_the_conduction_edge_eV": 0.544, "absorption_edge's_rise_eV": 0.566, "optical_mass_in_electron_masses": 0.169, "unscreened_plasma_energy_eV": 2.12}, "rigid_bands'_change_with_spin_orbit_coupling": {"fermi_level's_depth_eV": -0.003, "optical_mass_percent": 1}}, "band_at_the_fermi_surface": {"slope_over_the_undoped_band's": 0.98, "at_each_pair_of_k_points": [0.98, 0.98, 0.98, 0.98], "with_only_the_seven_nearest_put_down_to_the_array": 0.96, "with_the_array's_own_slowing": 0.92, "weight_kept_percent": 84, "on_the_dopant_percent": 5.2, "mostly_in_its_shell": "s", "on_the_replaced_atom_when_undoped_percent": 1.5}, "scattering_potential_for_electrons_eV_ang3": 88.0}, "TASK, a meta-GGA made for band gaps": {"k_mesh": "5×5×5, through Γ", "spin": "It was run without spin.", "outcome": "Each dopant gives 1 free electron to the host's conduction band, or 5.5×10²⁰ cm⁻³.", "gap_change_eV": -0.03, "conduction_edge": {"shift_eV": -0.08, "weight_kept_percent": 98, "on_the_dopant_percent": 4.6, "split_between": [{"shift_eV": -0.135, "weight_percent": 76}, {"shift_eV": 0.106, "weight_percent": 22}]}, "valence_edge": {"shift_eV": -0.05, "weight_kept_percent": 99, "on_the_dopant_percent": 0.3}, "next_valleys": [{"band": "conduction", "at": "L", "from_the_edge_when_undoped_eV": 0.225, "change_eV": -0.01}, {"band": "conduction", "at": "0.81 of the way from Γ to X", "from_the_edge_when_undoped_eV": 0.684, "change_eV": 0.005}], "free_electrons": {"with_the_dopant": {"fermi_level_above_the_conduction_edge_eV": 0.506, "fermi_level_above_the_valence_edge_eV": 1.368, "absorption_edge's_rise_eV": 0.509, "optical_mass_in_electron_masses": 0.177, "unscreened_plasma_energy_eV": 2.07}, "undoped_in_a_uniform_background": {"gap_change_eV": -0.005, "fermi_level_above_the_conduction_edge_eV": 0.54, "absorption_edge's_rise_eV": 0.568, "optical_mass_in_electron_masses": 0.174, "unscreened_plasma_energy_eV": 2.09}, "undoped_with_rigid_bands": {"fermi_level_above_the_conduction_edge_eV": 0.546, "absorption_edge's_rise_eV": 0.579, "optical_mass_in_electron_masses": 0.174, "unscreened_plasma_energy_eV": 2.08, "states_at_the_fermi_level_per_eV_cm3": 2.8e+21}}, "band_at_the_fermi_surface": {"slope_over_the_undoped_band's": 0.98, "at_each_pair_of_k_points": [0.98, 0.98, 0.99, 0.99], "with_only_the_seven_nearest_put_down_to_the_array": 0.97, "with_the_array's_own_slowing": 0.93, "weight_kept_percent": 85, "on_the_dopant_percent": 5.0, "mostly_in_its_shell": "s", "on_the_replaced_atom_when_undoped_percent": 1.5}, "scattering_potential_for_electrons_eV_ang3": 89.0}, "LAK, a meta-GGA made for gaps and bonding": {"k_mesh": "5×5×5, through Γ", "spin": "It was run without spin.", "outcome": "Each dopant gives 1 free electron to the host's conduction band, or 5.5×10²⁰ cm⁻³.", "gap_change_eV": -0.035, "conduction_edge": {"shift_eV": -0.087, "weight_kept_percent": 98, "on_the_dopant_percent": 4.4, "split_between": [{"shift_eV": -0.18, "weight_percent": 55}, {"shift_eV": 0.036, "weight_percent": 42}]}, "valence_edge": {"shift_eV": -0.052, "weight_kept_percent": 99, "on_the_dopant_percent": 0.4}, "next_valleys": [{"band": "conduction", "at": "L", "from_the_edge_when_undoped_eV": 0.126, "change_eV": 0.002}, {"band": "conduction", "at": "0.81 of the way from Γ to X", "from_the_edge_when_undoped_eV": 0.455, "change_eV": 0.025}], "free_electrons": {"with_the_dopant": {"fermi_level_above_the_conduction_edge_eV": 0.43, "fermi_level_above_the_valence_edge_eV": 1.156, "absorption_edge's_rise_eV": 0.416, "optical_mass_in_electron_masses": 0.181, "unscreened_plasma_energy_eV": 2.05}, "undoped_in_a_uniform_background": {"gap_change_eV": -0.005, "fermi_level_above_the_conduction_edge_eV": 0.462, "absorption_edge's_rise_eV": 0.479, "optical_mass_in_electron_masses": 0.176, "unscreened_plasma_energy_eV": 2.07}, "undoped_with_rigid_bands": {"fermi_level_above_the_conduction_edge_eV": 0.464, "absorption_edge's_rise_eV": 0.486, "optical_mass_in_electron_masses": 0.177, "unscreened_plasma_energy_eV": 2.07, "states_at_the_fermi_level_per_eV_cm3": 3.2e+21}}, "band_at_the_fermi_surface": {"slope_over_the_undoped_band's": 0.98, "at_each_pair_of_k_points": [0.97, 0.97, 0.98, 0.98], "with_only_the_seven_nearest_put_down_to_the_array": 0.96, "with_the_array's_own_slowing": 0.91, "weight_kept_percent": 83, "on_the_dopant_percent": 5.4, "mostly_in_its_shell": "s", "on_the_replaced_atom_when_undoped_percent": 1.5}, "scattering_potential_for_electrons_eV_ang3": 94.0}, "no_result": {"HSE06": "It wasn't run in this cell."}}, "run_times": ["PBEsol relaxation of a doped cell in VASP, 6 runs (64 atoms): 106 to 283 s each on 16 vCPUs (AMD EPYC, Intel Xeon).", "r²SCAN relaxation of a doped cell in VASP, 2 runs (64 atoms): 1,513 to 5,632 s each on 32 vCPUs (AMD EPYC, Intel Xeon).", "r²SCAN bands of the doped cell in VASP (64 atoms): 1,722 s on 32 vCPUs (AMD EPYC).", "r²SCAN stress of the doped cell in VASP (64 atoms): 1,511 s on 32 vCPUs (Intel Xeon).", "r²SCAN stress of the undoped cell in VASP (64 atoms): 1,330 s on 32 vCPUs (Intel Xeon).", "r²SCAN bands of the undoped cell in VASP (64 atoms): 1,510 s on 32 vCPUs (AMD EPYC).", "r²SCAN bands of the undoped cell with carriers in a uniform background in VASP (64 atoms): 1,366 s on 32 vCPUs (AMD EPYC).", "TASK bands of the doped cell in VASP (64 atoms): 1,549 s on 32 vCPUs (Intel Xeon).", "TASK bands of the undoped cell in VASP (64 atoms): 1,824 s on 32 vCPUs (AMD EPYC).", "TASK bands of the undoped cell with carriers in a uniform background in VASP (64 atoms): 2,585 s on 32 vCPUs (Intel Xeon).", "LAK bands of the doped cell in VASP (64 atoms): 1,295 s on 32 vCPUs (AMD EPYC).", "LAK bands of the undoped cell in VASP (64 atoms): 1,445 s on 32 vCPUs (Intel Xeon).", "LAK bands of the undoped cell with carriers in a uniform background in VASP (64 atoms): 1,053 s on 32 vCPUs (Intel Xeon)."]}